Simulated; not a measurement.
{"material": "amorphous Al₆₃P₃₀Si₇ oxide", "nominal_atomic_percent": {"Al": 22.22, "O": 64.73, "P": 10.58, "Si": 2.47}, "how_its_cells_were_made": "The learned potential PET-MAD-S 1.6 cooled 6 melts of about 100 atoms (starting temperature 3600 to 4100 K) at 79 to 90 K/ps, with its pressure corrected to DFT's, to 45% of their starting temperature, and then to 300 K in a few ps. VASP, in r²SCAN+rVV10 without spin, then relaxed each glass's atoms and volume at 0 K. Springs kept the hot anions from pairing. So fast a quench leaves more disorder than a real glass has, and the composition may really crystallise or unmix.", "cells": 6, "density": {"method": "The volume that VASP's r²SCAN+rVV10 gave after the learned potential's quench.", "known_error": "It was 4% from the measured density (root mean square) in 45 oxide glasses and dense films.", "g_per_cm3": 2.87}, "thermal_conductivity": {"method": "Calculated by the harmonic theory of Allen and Feldman, in r²SCAN+rVV10 without spin, by our plane-wave PAW DFT code. That relaxed each cell's atoms again at its volume, to 0.003 eV/Å, and found its force constants by perturbation theory, at 500 eV and Γ. They were interpolated to 4×4×4 wavevectors, with the long-ranged forces of the Born charges. A mode's diffusivity sums its couplings to the others by the heat flux, and we gave that sum's delta function a Gaussian's standard deviation of 1.5 to 1.6 meV, which is four spacings of the lower half of the modes. The modes have Bose–Einstein statistics, and the structure is frozen at every temperature. Anharmonicity, the long free paths of sound waves, any electrons' heat and a film's interfaces are left out.", "known_error": "It usually reads low, and it failed its check on films. For about 55 bulk oxide glasses at room temperature, it gave a median 0.8 of the measured value, and 0.65 to 1.1 for eight in ten. About a quarter of those were measured as diffusivities, which we multiplied by our own heat capacities. For 19 oxide and nitride films the median was 0.8 too, but that range was 0.5 to 1.6, and it predicted the changes between one laboratory's films no better than assuming none. In–Zn and In–Ga–Zn oxides read 0.45 to 0.75, and no oxide of Hf or Zr could be checked. Other temperatures are nearly unchecked, and the cold values can be much lower still, as Si₃N₄'s was at 100 K.", "numerical_tests": "In tests on three to fourteen oxide cells each, other k-points, a higher cutoff or HSE06 moved the value at 300 K by under 2%. Twice the atoms moved Al₂O₃'s by 2%, and SiO₂'s by −1 ± 8%. VASP's force constants, with our own sum, agreed within 3% in two cells.", "at_300_k_w_per_m_k": 1.03, "its_standard_error_over_the_cells": 0.02, "by_cell_at_300_k_w_per_m_k": {"1": 0.933, "2": 1.06, "3": 1.07, "4": 1.02, "5": 1.09, "6": 1.0}, "thermal_diffusivity_at_300_k_mm2_per_s": 0.476, "by_temperature_w_per_m_k": {"100 K": 0.452, "150 K": 0.667, "200 K": 0.826, "250 K": 0.942, "300 K": 1.03, "400 K": 1.14, "500 K": 1.21, "600 K": 1.25}}, "minimum_thermal_conductivity": {"method": "Cahill and Pohl's formula, for comparison, with the speeds of sound from Voigt's averages of VASP's r²SCAN+rVV10 elastic constants. For those a learned potential proposed how the ions follow a strain.", "known_error": "For about 75 oxides and nitrides, the value at 300 K was a median 1.0 times the measured one, and 0.7 to 1.6 for eight in ten. Such cells' Young's moduli average about a fifth under the measured ones, so the speeds are probably a tenth low.", "longitudinal_and_transverse_speeds_km_per_s": [6.96, 3.95], "at_300_k_w_per_m_k": 1.3, "at_high_temperature_w_per_m_k": 1.6}, "thermodynamics": {"method": "Our harmonic sums over the same r²SCAN+rVV10 modes of our DFT code, at constant volume.", "known_error": "They weren't checked against measurements. They leave out anharmonicity, expansion, the glass transition and the configurational entropy.", "heat_capacity_j_per_g_k": {"100 K": 0.241, "150 K": 0.402, "200 K": 0.542, "250 K": 0.658, "300 K": 0.753, "400 K": 0.892, "500 K": 0.983, "600 K": 1.04}, "vibrational_entropy_at_300_k_j_per_k_and_mole_of_atoms": 13.5, "zero_point_energy_mev_per_atom": 99.2}, "vibrations": {"method": "Our sums over the same harmonic r²SCAN+rVV10 modes and Allen–Feldman diffusivities of our DFT code, with the cells pooled. A participation ratio is 1 where all atoms share a mode's energy equally.", "known_error": "They weren't checked against measurements. In four cells of various glasses, VASP's wavenumbers agreed within about 5 cm⁻¹ (root mean square). So small a cell describes the lowest band poorly, and overstates a localised mode's participation ratio.", "columns": ["per cent of the modes", "their mean diffusivity in mm²/s", "per cent of the conductivity at 300 K", "their mean participation ratio at Γ", "per cent of the infrared intensity at Γ, by the Born charges of every cell"], "by_wavenumber_per_cm": {"0 to 100": [3.8, 0.966, 12.5, 0.4, 0.2], "100 to 200": [11.7, 0.67, 25.6, 0.49, 1.1], "200 to 300": [12.8, 0.537, 20.9, 0.47, 2.8], "300 to 400": [13.1, 0.453, 16.1, 0.45, 6.4], "400 to 500": [11.9, 0.367, 10.4, 0.45, 11.7], "500 to 600": [9.9, 0.328, 6.4, 0.41, 9.3], "600 to 700": [9.4, 0.284, 4.3, 0.37, 10.3], "700 to 800": [7.3, 0.21, 2.0, 0.26, 10.3], "800 to 900": [3.5, 0.137, 0.5, 0.1, 6.7], "900 to 1000": [3.1, 0.088, 0.2, 0.08, 7.1], "1000 to 1100": [5.4, 0.112, 0.3, 0.1, 13.6], "1100 to 1200": [5.5, 0.192, 0.4, 0.14, 14.2], "1200 to 1300": [2.5, 0.226, 0.2, 0.1, 6.0], "1300 to 1400": [0.1, 0.052, 0.0, 0.03, 0.3]}}, "dielectric_response": {"method": "Perturbation theory in r²SCAN+rVV10 by our DFT code, on a shifted 2×2×2 mesh, with the ions' part from the harmonic modes at Γ. One soft mode can dominate that part in a cell, so these are medians over every cell.", "known_error": "These weren't themselves checked against measurements. In 356 oxide cells both constants were a median 2% above those of a method in VASP, whose static constant erred by about 25% against measured oxides. That one was 1.6 to 1.8 times too high for five of nine films with much La or Zr, and only 0.4 to 0.6 of the four highest measured constants, those of Nb₂O₅, SrTa₂O₆, LaLuO₃ and a bismuth borate.", "electronic_dielectric_constant": 2.55, "static_dielectric_constant": 6.31, "mean_born_charges_e": {"Al": 2.84, "O": -1.67, "P": 3.51, "Si": 3.2}}, "run_times": ["r²SCAN+rVV10 relaxation, perturbation theory with a field and Allen–Feldman sums in our DFT code, 6 runs (97 to 102 atoms): 326 to 380 s each on 16 vCPUs (AMD EPYC)."]}